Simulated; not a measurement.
{"formula": "Zr5Sn3", "space_group": "P6_3/mcm", "property": "relaxed structure and ground state", "method": {"name": "vdW-DF3-opt2", "program": "VASP 6.6.1", "in_general": "The crystal is relaxed with density functional theory in VASP, a plane-wave PAW code, using vdW-DF3-opt2, a nonlocal van der Waals functional, with spin. DFT starts from a learned potential's guess (PET-MAD or PET-OMat) where that lies near the starting structure, and from the starting structure too where the guess goes far. A few collinear magnetic orders are tried wherever a moment survives, and the relaxation keeps the starting symmetry unless such an order lowers it. All this is at 0 K, for perfectly ordered crystals, without zero-point energy, spin–orbit coupling or a Hubbard U. VASP gives the energies, forces and stresses, and our own optimiser moves the atoms and the cell, with the stress corrected for the finite cutoff."}, "values": {"volume_Å3_per_atom": 22.41, "density_g_per_cm3": 7.52, "formation_energy_eV_per_atom": -0.593, "band_gap_eV": 0.0, "magnetic_order": "none"}, "structure": {"cell": {"a": 8.481, "c": 5.757}, "sites": [["Zr", "4d", "1/3", "2/3", 0], ["Zr", "6g", 0.2468, 0, 0.25], ["Sn", "6g", 0.6084, 0, 0.25]], "relaxed_in": "vdW-DF3-opt2", "starting_structure": "a calculated one from the Materials Project", "before_relaxation": {"space_group": "P6_3/mcm", "cell": {"a": 8.524, "c": 5.798}, "sites": [["Zr", "4d", "1/3", "2/3", 0], ["Zr", "6g", 0.2493, 0, 0.25], ["Sn", "6g", 0.6092, 0, 0.25]]}}, "notes_on_the_results": {"notes": ["Relaxed Zr₅Sn₃: space group P6_3/mcm, 16 atoms in the primitive cell, 22.41 Å³ per atom, 7.52 g/cm³", "Neighbours: Zr1 has 8 Zr (2 at 2.88 and 6 at 3.56 Å) and 6 Sn at 2.99 Å. Zr2 has 5 Sn (2 at 2.91, 1 at 3.07 and 2 at 3.13 Å) and 10 Zr (8 at 3.56 and 2 at 3.63 Å). Sn has 9 Zr at 2.91 to 3.13 Å and 2 Sn at 3.42 Å.", "Formation energy: −0.593 eV per atom, from hcp Zr (space group P6_3/mmc) and white Sn (space group I4_1/amd; vdW-DF3-opt2 puts this form 13 meV per atom lower than grey Sn).", "Magnetism: no moments. No lower state came from starting with parallel spins.", "Band gap (vdW-DF3-opt2): none, so it is a metal. The density of states at the Fermi level, averaged over about 0.1 eV, is 0.54 per eV per atom."]}, "run_times": {"this_calculation": ["VASP, vdW-DF3-opt2 single point, 4 runs (16 atoms): from 93 s (36 k-points, spin-polarised, light settings) to 3.3 min (175 k-points) on 32 vCPUs (AMD EPYC), summing to 9.4 min.", "The learned potential PET-OMat, finite-difference Hessian to precondition DFT's relaxation, 2 runs (16 atoms): 12 s each on 4 vCPUs (AMD EPYC).", "VASP, vdW-DF3-opt2 relaxation, 2 runs (16 atoms): 5.6 min (80 k-points, 4 steps) and 7.3 min (175 k-points, 3 steps) on 32 vCPUs.", "VASP, vdW-DF3-opt2 single point with band energies (16 atoms, 175 k-points, bands at 64 k-points): 9.2 min on 32 vCPUs (AMD EPYC).", "Together these used 17 vCPU-hours."]}}